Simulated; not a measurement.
{"formula": "PbY2NpO8", "space_group": "Cmmm", "property": "relaxed structure and formation energy", "method": {"name": "r²SCAN", "program": "dft", "known_error": "On compounds of Pa to Cm in our tests, with or without rVV10, it missed over 50 measured formation enthalpies by 0.07 to 0.08 eV per atom and 147 volumes by 2.2% on average."}, "notes": ["A learned potential took the relaxation's first steps, and DFT finished it. No distortion of lower symmetry was looked for, except any that an order of spins or orbitals brings, so the crystal may be unstable against one.", "The values with spin–orbit coupling rest on a further run, with no atom moved and the spins started along c. All the others leave it out. With Pa to Cm we haven't tested the coupling's effect on the formation energy against measurement, and it can differ much between functionals and between programs.", "The hull is built from a list of measured and predicted phases of these elements, in the same method. Most of those were relaxed by a learned potential and then loosely by DFT, which in a few left the potential's cell as it was.", "In our tests the cohesive energies of 22 transition metals missed by 0.4 eV per atom on average, and a compound carries its elements' errors in proportion.", "In our tests the cohesive energies of Th to Cm missed by up to 1 eV per atom.", "Without spin–orbit coupling, which lowers free atoms of Tl, Pb, Bi and Po, the cohesive energy is too high.", "A label such as O1 counts that element's sites, in the structure's order.", "The formation energy is relative to fcc Pb, hcp Y (ferromagnetic in r²SCAN, unlike the real metal; the moments lower that metal by about 40 meV per Y atom), α-Np and O₂ molecules.", "Our list of phases has no other structure of this formula, so none was compared.", "A partly filled 5f shell has several states in r²SCAN, and a calculation can end in one that is up to 0.1 eV per atom above the lowest, with another gap and another ranking of the magnetic orders.", "The moments on neptunium are the spins alone, without the orbital moment, which opposes the spin and is usually as large or larger. The real moments on neptunium, and their order, may be quite different, or they may vanish.", "Neptunium has no stable isotope, so this crystal is radioactive.", "Its gap is called direct or indirect in the zone of the magnetic cell, which is twice as large as the crystal's primitive cell and folds its bands. r²SCAN puts the filled 5f levels of neptunium too high and the empty ones too low, so the real gap may be much wider than r²SCAN's, as it was by 1.5 to 2 eV in our tests of three dioxides.", "r²SCAN can choose the wrong magnetic order, or give one to a crystal that really has none."], "values": {"formation_energy_eV_per_atom": -2.864, "energy_above_hull_meV_per_atom": 52, "cohesive_energy_eV_per_atom": 6.04, "band_gap_eV": 1.35, "gap_is_direct": true, "least_direct_gap_eV": 1.35, "density_g_per_cm3": 7.14, "volume_Å3_per_atom": 14.54, "magnetic_order": "antiferromagnetic", "kind_of_order_is_decided_in_this_method": true, "net_moment_μB_per_formula_unit": 0.0, "formation_energy_with_spin_orbit_eV_per_atom": -2.867, "band_gap_with_spin_orbit_eV": 1.28, "dimensions_of_bonding": 3, "is_polar": false, "nearest_neighbours_Å": {"Np–O": 2.02, "Pb–O": 2.04, "Y–O": 2.24}, "neighbours": {"Pb": "6 O (2 at 2.04 and 4 at 2.31 Å, the nearest two 180° apart)", "Y": "6 O (2 at 2.24, 2 at 2.26 and 2 at 2.27 Å) [YO₆ octahedron, angles 78 to 101°]", "Np": "6 O (2 at 2.02 and 4 at 2.11 Å) [NpO₆ octahedron, angles 80 to 100°]", "O1": "1 Pb at 2.04 Å and 2 Y at 2.24 Å", "O2": "1 Np at 2.02 Å and 2 Y at 2.26 Å", "O3": "1 Np at 2.11 Å, 1 Y at 2.27 Å and 1 Pb at 2.31 Å"}, "shortest_distances_of_other_pairs_Å": {"Y–Y": 3.47, "Pb–Np": 3.48, "Pb–Y": 3.87, "Y–Np": 3.88}, "lowest_mixture_of_other_formulas": [{"formula": "Y6NpO12", "space_group": "R-3", "share_of_atoms": 0.528, "formation_energy_eV_per_atom": -3.783, "structure_is_by_analogy": true}, {"formula": "PbNpO4", "space_group": "Pbcm", "share_of_atoms": 0.333, "formation_energy_eV_per_atom": -2.509, "structure_is_by_analogy": true}, {"formula": "PbO2", "space_group": "P4_2/mnm", "share_of_atoms": 0.083, "formation_energy_eV_per_atom": -0.964, "structure_is_from": "the Materials Project"}, {"formula": "O2", "space_group": "C2/m", "share_of_atoms": 0.056, "formation_energy_eV_per_atom": -0.028, "structure_is_from": "the Materials Project"}], "energy_above_that_mixture_meV_per_atom": 52}, "structure": {"cell": {"a": 6.919, "b": 7.243, "c": 6.964}, "sites": [["Pb", "2a", 0, 0, 0], ["Y", "4l", 0, 0.5, 0.2489], ["Np", "2d", 0, 0, 0.5], ["O", "4g", 0.2954, 0, 0], ["O", "4h", 0.2921, 0, 0.5], ["O", "8n", 0, 0.187, 0.2679]], "relaxed_in": "r²SCAN", "before_relaxation": {"source": "a calculated one from the Alexandria database", "space_group": "Cmmm", "cell": {"a": 6.999, "b": 7.329, "c": 7.02}, "sites": [["Pb", "2a", 0, 0, 0], ["Y", "4l", 0, 0.5, 0.2497], ["Np", "2d", 0, 0, 0.5], ["O", "4g", 0.2973, 0, 0], ["O", "4h", 0.2917, 0, 0.5], ["O", "8n", 0, 0.1869, 0.27]]}}, "notes_on_the_results": {"notes": ["The lowest orders that were compared lie within 1 meV per magnetic atom of each other, so in this method the crystal would order only below about 10 K, if at all, unless other pairs of spins couple more strongly.", "Through its 6 O, Pb shares edges with 2 Np, and corners with 8 Y. Through its 6 O, Y shares edges with 2 Y, and corners with 4 Pb and 4 Np. Through its 6 O, Np shares edges with 2 Pb, and corners with 8 Y."]}, "run_times": {"relaxation_and_ground_state": ["The learned potential PET-OMat, first guess at the structure, which DFT may not use (12 atoms): 7 s on 4 vCPUs (Intel Xeon).", "r²SCAN single point, 8 runs: from 11 s (12 atoms, 72 k-points, light settings) to 59 s (12 atoms, 216 k-points, spin-polarised) on 4 vCPUs (Intel Xeon), summing to 4.2 min.", "r²SCAN single point, 9 runs (spin-polarised): from 10 s (24 atoms, 32 k-points, light settings) to 39 s (24 atoms, 108 k-points) on 16 vCPUs (Intel Xeon), summing to 3.1 min.", "r²SCAN relaxation (12 atoms, 72 k-points, spin-polarised, 6 steps): 23 s on 16 vCPUs (Intel Xeon).", "r²SCAN single point with band energies, 3 runs (24 atoms, spin-polarised): from 34 s (16 k-points, bands at 13 k-points) to 92 s (108 k-points, bands at 72 k-points) on 16 vCPUs (Intel Xeon), summing to 2.9 min.", "r²SCAN+SOC single point with band energies (24 atoms, 16 k-points, bands at 13 k-points): 2.5 min on 16 vCPUs (Intel Xeon).", "Together these used 2.7 vCPU-hours."]}}